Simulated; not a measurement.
{"formula": "MnPd", "space_group": "P4/mmm", "property": "relaxed structure and ground state", "method": {"name": "PBE", "program": "VASP 6.6.1", "in_general": "The crystal is relaxed with density functional theory in VASP, a plane-wave PAW code, using PBE, a GGA functional, with spin. DFT starts from a learned potential's guess (PET-MAD or PET-OMat) where that lies near the starting structure, and from the starting structure too where the guess goes far. A few collinear magnetic orders are tried wherever a moment survives, and the relaxation keeps the starting symmetry unless such an order lowers it. All this is at 0 K, for perfectly ordered crystals, without zero-point energy, spin–orbit coupling, a Hubbard U or long-range dispersion forces. VASP gives the energies, forces and stresses, and our own optimiser moves the atoms and the cell, with the stress corrected for the finite cutoff."}, "values": {"volume_Å3_per_atom": 14.62, "density_g_per_cm3": 9.16, "formation_energy_eV_per_atom": -0.291, "band_gap_eV": 0.0, "magnetic_order": "antiferromagnetic", "net_spin_moment_μB_per_formula_unit": 0.0, "largest_atomic_spin_moment_μB": 3.78}, "structure": {"cell": {"a": 2.81, "c": 3.703}, "sites": [["Mn", "1a", 0, 0, 0], ["Pd", "1d", 0.5, 0.5, 0.5]], "relaxed_in": "PBE", "starting_structure": "a calculated one from the Materials Project", "before_relaxation": {"space_group": "Pm-3m", "cell": {"a": 3.11}, "sites": [["Mn", "1a", 0, 0, 0], ["Pd", "1b", 0.5, 0.5, 0.5]]}}, "measured": ["Measured at an unlisted temperature: a = 2.877 Å and c = 3.585 Å (Philosophical Magazine, Serie 8 16, 1063, 1967; COD 1522067). The relaxed volume is 1.5% smaller."], "notes_on_the_results": {"notes": ["Relaxed MnPd: space group P4/mmm, 2 atoms in the primitive cell, 14.62 Å³ per atom, 9.16 g/cm³", "The crystal began in space group Pm-3m with 2 atoms in the primitive cell, and lost some of that symmetry.", "Neighbours: Mn has 8 Pd at 2.72 Å and 4 Mn at 2.81 Å [cuboctahedron]. Pd has 8 Mn at 2.72 Å and 4 Pd at 2.81 Å [cuboctahedron].", "Formation energy: −0.291 eV per atom, from α-Mn (space group I-43m, taken as ferrimagnetic, unlike the real metal) and fcc Pd (space group Fm-3m, ferromagnetic in PBE, unlike the real metal).", "Magnetism: antiferromagnetic, with no net moment. Spins are opposed in all of the Mn–Mn pairs at 2.81 Å and in none at 3.70 Å. The spins form alternating (110) layers, 2.0 Å apart. The moments within atomic spheres, whose radii are about 0.4 of each atom's shortest bond and so grow with it, are Mn ±3.78 μB.", "This is the lowest state found from seven collinear starts. On the structure relaxed from parallel spins, rougher runs with fewer k-points give the states these energies in meV per Mn, by the share of Mn–Mn pairs that are opposed: all at 3.12 Å, −62; this order (2/3 at 3.12 Å), −37; half at 3.12 Å, −20; 1/3 at 3.12 Å, −15.5; parallel, 0. With each relaxed and with the full k-points, this state lies 269 meV per Mn below parallel spins. The order that is lowest in the list was relaxed too, and ended clearly higher. The list leaves out further states, from −11.4 up.", "This order ends lower than in the list, after a relaxation that strains the crystal by up to 17.0%.", "Band gap (PBE): none, so it is a metal. Its electrons could fill whole bands, but these overlap the next by at least 1.54 eV. The density of states at the Fermi level, averaged over about 0.1 eV, is 0.17 per eV per atom."]}, "run_times": {"this_calculation": ["VASP, PBE single point, 11 runs (spin-polarised, light settings): from 10 s (2 atoms, 1,372 k-points) to 2.8 min (8 atoms, 432 k-points) on 16 vCPUs, summing to 8.5 min.", "The learned potential PET-OMat, finite-difference Hessian to precondition DFT's relaxation, 6 runs: from 6 s (2 atoms) to 10 s (4 atoms) on 4 vCPUs (AMD EPYC), summing to 48 s.", "VASP, PBE relaxation, 6 runs (spin-polarised): from 31 s (2 atoms, 1,458 k-points, 2 steps) to 2.7 min (4 atoms, 300 k-points, 7 steps) on 16 vCPUs, summing to 7.4 min.", "VASP, PBE single point with band energies (4 atoms, 1,792 k-points, bands at 193 k-points, spin-polarised): 1.7 min on 16 vCPUs (AMD EPYC).", "Together these used 4.7 vCPU-hours."]}}